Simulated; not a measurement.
{"film": "amorphous SiBCN with 8% H", "gas": "HBr", "bond": "B–N", "reaction": "B–N + HBr → B–Br + H–N", "method": "Plane-wave PAW DFT in VASP 6.6.1, at Γ, in fixed periodic cells with one molecule and no spin. The learned potential PET-MAD, with D3(BJ), proposed paths from each bond's roomiest sides, chose the bonds that DFT repeats, and chose the optimiser's steps. r²SCAN+rVV10 converged every minimum and saddle on its own forces at 400 eV, and relaxed down both sides of each saddle. Vibrations, and the energies that an outcome or a doubt quotes, are also at those settings. The other energies are single points at those structures, at 600 eV and with harder PAW datasets for most non-metals, in r²SCAN+rVV10, r²SCAN, rev-vdW-DF2 and PBE0-D3(BJ), of which the last three may prefer other structures. The top and the products were also tried as a triplet and with opposed spins, in r²SCAN+rVV10.", "cells": "The film is modelled by 5 periodic cells, with no surface, which were chosen from 12 for a low energy and a wide gap. Each was built from chosen groups, with no dangling bond, by Wooten, Winer and Weaire's bond switching on our own rough springs, at a chosen 2.3 g/cm³, so its chemistry is assumed, and a deposited film has more defects. The learned potential PET-MAD-S 1.6 then relaxed each, with or without a brief anneal, and kept whichever of 20 or more local disturbances lowered it, and r²SCAN+rVV10 relaxed it to zero stress. Relaxing them broke a few bonds in four of the five, so their gaps and their easiest reactions may be those of defects. This record uses 3 of them, with their atoms relaxed again in VASP.", "atoms_in_a_cell": {"Si": 28, "B": 24, "N": 54, "C": 8, "H": 10}, "check_against_measurements": "These reactions missed our check against the literature, which is thin, and covers only H₂O and H₂ at Si–O, Ge–O, Si–Si and Si–N. With zero-point energies, r²SCAN+rVV10's lowest energies of reaction were 0.5 to 1.6 eV under four measured enthalpies, in silica, a sodium silicate and amorphous silicon, with one sign right. That mean error of 1.1 eV, or 530% of their size, misses both our first mark of 35% and the looser 0.3 eV that replaced it. Looking afterwards, we found each measured value between our lowest and typical ones, so these quickly made cells' most strained bonds are probably weaker than those that such measurements see. Only two of three measured orders were right, as H₂ came out harder to free from silicon than from its nitride. Two barriers met their mark of 25% on average, which says little: H₂'s release from silicon was 36% too high, and SiO₂'s typical barrier for H₂O matched a value that a model only extrapolates from the growth of cracks.", "known_errors": "In 14 such reactions of small molecules, all four functionals put the top too low against CCSD(T), by 0.16 to 0.23 eV on average (12 to 18%). So their agreement doesn't bound the error, and a rate may be 10³ to 10⁴ times too high at 25 °C, though tunnelling would raise the true one. Their energies of reaction were 0.03 to 0.05 eV off (4 to 8%). At 26 bonds in films, none of them a sulphide or selenide, our second DFT code agreed in r²SCAN+rVV10 to about 0.01 eV (1 to 2%). So did a 2×2×2 mesh, but for In₂O₃ and silicon's Si–Si, where it was 0.05 to 0.08 eV higher (3 to 13%). The search can miss the molecule's lowest pose near a bond, which leaves a barrier too low. The rest is by the learned potential. In a cell twice as wide, tops moved by 0.05 eV on average (3%) and products by 0.08 eV (13%), mostly down. The choice of random bonds leaves a typical value unsure by about 0.2 eV (11% of a top, and 27% of an energy of reaction), and a lowest value depends on these cells' few most strained bonds. In eight cases of silicon's compounds with no metal, a search with twice the effort moved no lowest or median top or energy of reaction by over 0.07 eV (7% of their mean size).", "definitions": "The molecule H–Y splits across one of the film's bonds M–X, to give M–Y and X–H. Here M is B, X is N, and Y is the molecule's Br. Energies over the free gas include the strain of making room in a cell of fixed volume, which a surface would spare, and which can outweigh the bonds' own energies in a dense film or for a large molecule. The molecule reacts alone, inside the film. A second molecule, a surface, a charge or a radical can lower the barrier greatly. Other reactions, as where H goes to an atom that isn't bonded to M, weren't searched, and may be easier or end lower. These products too may lie lower once they have moved further apart. The top is the path's highest saddle, and the barrier counts from the lowest minimum found before it, which is usually the intact molecule near the bond or bound to M. Its way through the film to that minimum isn't included, and may be the slower step. The potential also proposed other forms of the molecule and of the products near the path's two ends, and the ways between those and the path weren't followed. The energy of reaction is that of the products' lowest form found. Where the film relaxed lower once the gas was taken away, energies count from that. Rates are for one bond, by harmonic transition-state theory, with no tunnelling or back reaction. Only the molecule, M, X and X's own H vibrate, none more softly than 60 cm⁻¹. A prefactor goes with the barrier as given, and so holds the zero-point term. The rate at 1 bar is the rate once there times the chance that a molecule is there, in equilibrium with an ideal gas, and free energies have each gas at 1 bar. The film needn't last at these temperatures.", "search": "The cells have 175 such bonds. The potential searched 24 at random, and 24 more whose tops or products were their cell's lowest in a quicker look at the rest. At the random ones it found products that didn't last at 7, no path at 7, the molecule splitting at another bond first at 3, a saddle at 3, the molecule falling apart once it was put there at 2 and other bonds reacting too or instead at 2. Those counts aren't DFT's.", "summary_eV": {"the lowest top over the free gas": {"note": "Of the 6 bonds studied, the molecule falls apart with no barrier once it's put there at 1 and splits at another bond first at 2. The lowest start with no barrier lies about 0.6 eV under the free gas, in r²SCAN+rVV10."}, "the barrier at the bond with the lowest top": {"note": "Of the 6 bonds studied, the molecule falls apart with no barrier once it's put there at 1 and splits at another bond first at 2."}, "the lowest energy of reaction": {"r²SCAN+rVV10": -1.95, "r²SCAN": -1.54, "rev-vdW-DF2": -1.86, "PBE0-D3(BJ)": -2.14, "note": "M and X stay bonded."}, "a typical top over the free gas": {"r²SCAN+rVV10": 2.33, "r²SCAN": 2.74, "rev-vdW-DF2": 2.22, "PBE0-D3(BJ)": 2.02, "note": "It's over 2 bonds. The potential found a path of this reaction's own at only 5 of 24 random bonds. Of the 3 typical bonds studied, the molecule splits at another bond first at 1. M and X stay bonded at 2 of them."}, "a typical barrier": {"r²SCAN+rVV10": 1.61, "r²SCAN": 1.63, "rev-vdW-DF2": 1.56, "PBE0-D3(BJ)": 1.51, "note": "It's over 2 bonds. The potential found a path of this reaction's own at only 5 of 24 random bonds. Of the 3 typical bonds studied, the molecule splits at another bond first at 1. M and X stay bonded at 2 of them."}, "a typical energy of reaction": {"r²SCAN+rVV10": 0.28, "r²SCAN": 0.7, "rev-vdW-DF2": 0.24, "PBE0-D3(BJ)": -0.06, "note": "It's over 3 bonds. The potential found a path of this reaction's own at only 5 of 24 random bonds. M and X stay bonded at 2 of them."}}, "methods_agree_on": {"the sign of the lowest energy of reaction": true, "the sign of a typical energy of reaction": false, "the order of the bonds' tops": true, "the order of their energies of reaction": true}, "bonds": [{"cell": 1, "atoms_M_and_X": [30, 64], "chosen_for": "being typical", "no_result": "r²SCAN+rVV10 gave no result here. The search hadn't ended after 240 DFT calculations."}, {"cell": 1, "atoms_M_and_X": [36, 92], "chosen_for": "a low top", "outcome": "Once put beside the bond, the molecule falls apart with no barrier. It was let go from a structure that the potential had relaxed with the molecule held together, which is no minimum, and which r²SCAN+rVV10 at 400 eV puts about 0.6 eV under the free gas. It then stops short of the products, which lie past a saddle lower than that start. M and X stay bonded in the products.", "over_the_free_gas_and_the_bare_film_eV": {"products": {"r²SCAN+rVV10": -1.21, "r²SCAN": -0.82, "rev-vdW-DF2": -1.14, "PBE0-D3(BJ)": -1.31}}, "r²SCAN+rVV10": {"zero-point_energies_to_add_eV": {"products": 0.16}, "each_step's_start,_saddle_and_end_over_the_path's_start,_at_the_search's_settings,_eV": [[-0.68, -0.44, -0.6]], "bare_film": {"M's_neighbours_Å": "N 1.46, N 1.46, C 1.65", "X's_neighbours_Å": "B 1.46, Si 1.69, Si 1.70", "angles_at_X_from_M_degrees": [109, 114], "distances_Å": {"M–X": 1.46}, "Bader_charges": {"M": 2.12, "X": -2.32}, "gap_at_Γ_eV": {"r²SCAN+rVV10": 2.67, "PBE0-D3(BJ)": 4.09}}, "products": {"distances_Å": {"M–X": 1.63, "M–Y": 2.2, "Y–H": 2.57, "X–H": 1.03}, "Bader_charges": {"M": 1.99, "X": -2.05, "Y": -0.62, "H": 0.48}, "Y's_neighbours_Å": "B 2.20", "gap_at_Γ_eV": {"r²SCAN+rVV10": 2.67, "PBE0-D3(BJ)": 4.09}}, "atoms_about_M_in_the_products_Å": "B(M) 0.00 0.00 0.00; N -0.06 -1.08 1.05; N(X) -0.09 1.46 0.72; C -1.02 -0.18 -1.33; H(H) 0.87 1.82 0.81; Br(Y) 2.07 0.15 -0.72; B -0.43 -1.42 -2.18; Si -0.65 -2.57 0.33; B -2.53 0.26 -0.98; Si -1.15 2.47 -0.21; N -0.05 -2.43 -1.30; Si -0.79 1.50 2.36; Si 0.36 -0.94 2.73; N -2.57 1.43 -0.06; Si -1.03 1.23 -2.50; N -0.36 2.60 -1.70; N 0.50 0.77 3.15; N -1.00 3.15 2.67; N -1.43 4.04 0.42; H 3.18 1.75 -2.35; H 2.13 2.75 3.19", "rates": {"25 °C": {"free_energy_of_reaction_eV": -0.6}, "400 °C": {"free_energy_of_reaction_eV": -0.01}, "900 °C": {"free_energy_of_reaction_eV": 0.75}}}}, {"cell": 1, "atoms_M_and_X": [44, 113], "chosen_for": "being typical", "outcome": "By DFT, the molecule splits at another bond first, so only these products are given, as DFT relaxed them from the potential's.", "over_the_free_gas_and_the_bare_film_eV": {"products": {"r²SCAN+rVV10": -0.69, "r²SCAN": -0.28, "rev-vdW-DF2": -0.71, "PBE0-D3(BJ)": -0.95}}, "r²SCAN+rVV10": {"zero-point_energies_to_add_eV": {"products": 0.15}, "bare_film": {"M's_neighbours_Å": "N 1.44, N 1.48, C 1.63", "X's_neighbours_Å": "H 1.02, B 1.44, B 1.45", "angles_at_X_from_M_degrees": [104, 114], "distances_Å": {"M–X": 1.44}, "Bader_charges": {"M": 2.16, "X": -2.0}, "gap_at_Γ_eV": {"r²SCAN+rVV10": 2.67, "PBE0-D3(BJ)": 4.09}}, "products": {"distances_Å": {"M–X": 4.25, "M–Y": 1.98, "Y–H": 4.9, "X–H": 1.01}, "Bader_charges": {"M": 1.98, "X": -1.59, "Y": -0.64, "H": 0.42}, "Y's_neighbours_Å": "B 1.98", "gap_at_Γ_eV": {"r²SCAN+rVV10": 2.95, "PBE0-D3(BJ)": 4.49}}, "atoms_about_M_in_the_products_Å": "B(M) 0.00 0.00 0.00; N 0.43 -1.14 -0.68; C -1.02 0.42 1.13; Br(Y) 1.31 1.40 -0.50; B -1.39 1.91 0.63; B -0.15 0.26 2.45; B 0.20 -2.48 -0.10; Si 1.23 -1.23 -2.28; N 0.92 1.23 2.55; N -2.37 2.07 -0.46; B -3.17 0.91 -0.83; N -3.58 -0.11 0.14; N -0.69 3.20 -1.75; B -2.12 3.07 -1.56; H 2.42 2.59 -2.12; B 3.73 1.86 0.77; N(X) -3.54 0.81 -2.21; N -1.08 -0.01 -4.15; H(H) -2.97 1.29 -2.89; H -3.86 -0.07 -2.60; H -1.87 0.40 -4.65; H -4.93 2.18 -2.26; N -5.40 3.08 -2.13", "rates": {"25 °C": {"free_energy_of_reaction_eV": -0.08}, "400 °C": {"free_energy_of_reaction_eV": 0.49}, "900 °C": {"free_energy_of_reaction_eV": 1.23}}}}, {"cell": 1, "atoms_M_and_X": [52, 91], "chosen_for": "low products", "outcome": "The path has one saddle. M and X stay bonded in the products.", "over_the_free_gas_and_the_bare_film_eV": {"before the top": {"r²SCAN+rVV10": -0.39, "r²SCAN": 0.01, "rev-vdW-DF2": -0.35, "PBE0-D3(BJ)": -0.44}, "top": {"r²SCAN+rVV10": 1.27, "r²SCAN": 1.68, "rev-vdW-DF2": 1.24, "PBE0-D3(BJ)": 1.16}, "products": {"r²SCAN+rVV10": -1.95, "r²SCAN": -1.54, "rev-vdW-DF2": -1.86, "PBE0-D3(BJ)": -2.14}}, "barrier_eV": {"r²SCAN+rVV10": 1.65, "r²SCAN": 1.67, "rev-vdW-DF2": 1.59, "PBE0-D3(BJ)": 1.6}, "r²SCAN+rVV10": {"zero-point_energies_to_add_eV": {"before the top": 0.04, "top": -0.05, "products": 0.18}, "top's_imaginary_wavenumber_with_the_rest_of_the_film_held_per_cm": 1273, "bare_film": {"M's_neighbours_Å": "N 1.45, N 1.47, N 1.49", "X's_neighbours_Å": "B 1.47, B 1.49, B 1.51", "angles_at_X_from_M_degrees": [96, 118], "distances_Å": {"M–X": 1.47}, "Bader_charges": {"M": 2.28, "X": -2.25}, "gap_at_Γ_eV": {"r²SCAN+rVV10": 2.67, "PBE0-D3(BJ)": 4.09}}, "before the top": {"distances_Å": {"M–X": 1.47, "M–Y": 3.98, "Y–H": 1.44, "X–H": 3.89}, "Bader_charges": {"M": 2.28, "X": -2.25, "Y": -0.15, "H": 0.16}, "Y's_neighbours_Å": "H 1.44", "gap_at_Γ_eV": {"r²SCAN+rVV10": 2.68, "PBE0-D3(BJ)": 4.1}}, "top": {"distances_Å": {"M–X": 1.54, "M–Y": 2.44, "Y–H": 1.73, "X–H": 1.48}, "Bader_charges": {"M": 2.25, "X": -2.14, "Y": -0.41, "H": 0.36}, "gap_at_Γ_eV": {"r²SCAN+rVV10": 2.66, "PBE0-D3(BJ)": 4.08}}, "products": {"distances_Å": {"M–X": 1.61, "M–Y": 2.15, "Y–H": 3.44, "X–H": 1.03}, "Bader_charges": {"M": 2.16, "X": -1.94, "Y": -0.59, "H": 0.44}, "Y's_neighbours_Å": "B 2.15", "gap_at_Γ_eV": {"r²SCAN+rVV10": 2.66, "PBE0-D3(BJ)": 4.08}}, "atoms_about_M_at_the_top_Å": "B(M) 0.00 0.00 0.00; N 1.19 -0.62 -0.52; N -0.93 -0.74 0.91; N(X) 0.12 1.51 0.28; H(H) -0.95 1.21 -0.71; H 1.38 -0.65 -1.51; B 1.21 1.29 1.41; B 2.09 -0.87 0.51; Br(Y) -1.01 0.33 -2.20; C 1.55 -0.20 1.90; Si -0.09 -0.64 2.51; B 0.58 2.44 -0.84; Si -2.07 -1.93 0.40; N 2.02 2.45 -0.94; H -2.71 1.63 -1.82; N 2.04 2.37 1.89; C -0.13 3.69 -1.49; N -2.81 2.52 -1.36; H 0.83 -0.34 -3.98; Si 2.39 3.33 0.52", "rates": {"25 °C": {"log10_prefactor_per_s": 13.8, "log10_rate_once_there_per_s": -14.1, "log10_rate_at_1_bar_per_s": -15.4, "its_range_over_the_methods": [-22.4, -13.8], "free_energy_of_reaction_eV": -1.3}, "400 °C": {"log10_prefactor_per_s": 13.0, "log10_rate_once_there_per_s": 0.7, "log10_rate_at_1_bar_per_s": -3.8, "its_range_over_the_methods": [-6.9, -3.0], "free_energy_of_reaction_eV": -0.68}, "900 °C": {"log10_prefactor_per_s": 12.8, "log10_rate_once_there_per_s": 5.7, "log10_rate_at_1_bar_per_s": 0.3, "its_range_over_the_methods": [-1.4, 0.8], "free_energy_of_reaction_eV": 0.12}}}}, {"cell": 1, "atoms_M_and_X": [52, 113], "chosen_for": "a low top", "outcome": "By DFT, the molecule splits at another bond first, so only these products are given, as DFT relaxed them from the potential's. M and X stay bonded in the products.", "over_the_free_gas_and_the_bare_film_eV": {"products": {"r²SCAN+rVV10": -1.61, "r²SCAN": -1.21, "rev-vdW-DF2": -1.52, "PBE0-D3(BJ)": -1.84}}, "r²SCAN+rVV10": {"zero-point_energies_to_add_eV": {"products": 0.19}, "bare_film": {"M's_neighbours_Å": "N 1.45, N 1.47, N 1.49", "X's_neighbours_Å": "H 1.02, B 1.44, B 1.45", "angles_at_X_from_M_degrees": [104, 118], "distances_Å": {"M–X": 1.45}, "Bader_charges": {"M": 2.28, "X": -2.0}, "gap_at_Γ_eV": {"r²SCAN+rVV10": 2.67, "PBE0-D3(BJ)": 4.09}}, "products": {"distances_Å": {"M–X": 1.56, "M–Y": 2.21, "Y–H": 2.7, "X–H": 1.03}, "Bader_charges": {"M": 2.16, "X": -1.77, "Y": -0.59, "H": 0.45}, "Y's_neighbours_Å": "B 2.21", "gap_at_Γ_eV": {"r²SCAN+rVV10": 2.69, "PBE0-D3(BJ)": 4.12}}, "atoms_about_M_in_the_products_Å": "B(M) 0.00 0.00 0.00; N 0.41 1.37 0.45; N -0.76 -0.86 1.00; N(X) 1.29 -0.76 -0.44; H 0.98 -1.67 -0.85; H(H) 1.73 -0.26 -1.23; Br(Y) -0.83 0.07 -2.04; B 1.43 1.15 1.49; B 0.73 2.29 -0.70; B 2.26 -1.00 0.69; Si 0.10 -0.75 2.59; C 1.77 -0.36 2.02; Si -1.90 -2.06 0.52; H -2.24 1.46 -1.46; N 2.19 2.31 -0.85; N 0.30 -2.97 -1.91; N 3.43 -1.79 0.35; N 1.81 -0.88 -3.39; H 0.99 -0.43 -3.80; Si 1.54 -2.53 -3.07; Si 3.15 0.15 -3.45; Si 4.06 -1.96 -1.33; N 4.27 -0.49 -2.23", "rates": {"25 °C": {"free_energy_of_reaction_eV": -0.95}, "400 °C": {"free_energy_of_reaction_eV": -0.33}, "900 °C": {"free_energy_of_reaction_eV": 0.48}}}}, {"cell": 2, "atoms_M_and_X": [45, 90], "chosen_for": "a low top", "no_result": "r²SCAN+rVV10 gave no result here. The products fell back."}, {"cell": 3, "atoms_M_and_X": [31, 57], "chosen_for": "being typical", "outcome": "The path has one saddle. M and X stay bonded in the products.", "over_the_free_gas_and_the_bare_film_eV": {"before the top": {"r²SCAN+rVV10": 2.2, "r²SCAN": 2.62, "rev-vdW-DF2": 2.09, "PBE0-D3(BJ)": 1.8}, "top": {"r²SCAN+rVV10": 2.43, "r²SCAN": 2.85, "rev-vdW-DF2": 2.29, "PBE0-D3(BJ)": 2.06}, "products": {"r²SCAN+rVV10": 0.5, "r²SCAN": 0.92, "rev-vdW-DF2": 0.51, "PBE0-D3(BJ)": 0.04}}, "barrier_eV": {"r²SCAN+rVV10": 0.23, "r²SCAN": 0.23, "rev-vdW-DF2": 0.2, "PBE0-D3(BJ)": 0.25}, "r²SCAN+rVV10": {"zero-point_energies_to_add_eV": {"before the top": 0.09, "top": 0.01, "products": 0.2}, "top's_imaginary_wavenumber_with_the_rest_of_the_film_held_per_cm": 934, "bare_film": {"M's_neighbours_Å": "N 1.44, N 1.47, C 1.57", "X's_neighbours_Å": "B 1.44, B 1.46, Si 1.81", "angles_at_X_from_M_degrees": [98, 129], "distances_Å": {"M–X": 1.44}, "Bader_charges": {"M": 2.14, "X": -2.27}, "gap_at_Γ_eV": {"r²SCAN+rVV10": 2.25, "PBE0-D3(BJ)": 3.82}}, "before the top": {"distances_Å": {"M–X": 1.5, "M–Y": 2.16, "Y–H": 1.48, "X–H": 2.32}, "Bader_charges": {"M": 2.07, "X": -2.28, "Y": -0.12, "H": 0.15}, "Y's_neighbours_Å": "H 1.48, B 2.16", "gap_at_Γ_eV": {"r²SCAN+rVV10": 2.79, "PBE0-D3(BJ)": 4.37}}, "top": {"distances_Å": {"M–X": 1.54, "M–Y": 2.11, "Y–H": 1.59, "X–H": 1.67}, "Bader_charges": {"M": 2.06, "X": -2.19, "Y": -0.28, "H": 0.26}, "gap_at_Γ_eV": {"r²SCAN+rVV10": 2.79, "PBE0-D3(BJ)": 4.37}}, "products": {"distances_Å": {"M–X": 1.6, "M–Y": 2.01, "Y–H": 2.65, "X–H": 1.03}, "Bader_charges": {"M": 2.04, "X": -1.97, "Y": -0.58, "H": 0.42}, "Y's_neighbours_Å": "B 2.01", "gap_at_Γ_eV": {"r²SCAN+rVV10": 2.64, "PBE0-D3(BJ)": 4.23}}, "atoms_about_M_at_the_top_Å": "B(M) 0.00 0.00 0.00; N 0.95 -0.89 0.79; N(X) 0.70 0.40 -1.30; C -0.89 1.09 0.76; H(H) 0.33 -1.19 -1.62; Br(Y) -1.08 -1.52 -0.98; B 1.68 0.20 1.41; Si 2.00 1.49 -0.76; B -0.42 1.38 2.22; B -0.01 0.95 -2.48; Si -2.63 0.51 0.69; N 0.95 0.95 2.48; Si 1.67 -2.39 0.26; Si -0.52 2.89 0.28; N 2.84 0.71 0.61; N 0.99 2.86 -0.56; C -1.37 1.79 -2.62; N -3.39 -0.77 -0.21; N 1.73 -3.10 -1.38; N 0.77 0.68 -3.70; H -2.40 -1.41 -2.96; N 3.04 1.79 -2.06; B 0.63 -4.05 -1.50; N -0.76 -3.87 -1.92; Si 2.37 1.29 -3.58; B -1.84 -4.28 -1.05", "rates": {"25 °C": {"log10_prefactor_per_s": 14.0, "log10_rate_once_there_per_s": 10.1, "log10_rate_at_1_bar_per_s": -36.5, "its_range_over_the_methods": [-43.7, -30.3], "free_energy_of_reaction_eV": 1.18}, "400 °C": {"log10_prefactor_per_s": 13.5, "log10_rate_once_there_per_s": 11.8, "log10_rate_at_1_bar_per_s": -13.6, "its_range_over_the_methods": [-16.8, -10.9], "free_energy_of_reaction_eV": 1.83}, "900 °C": {"log10_prefactor_per_s": 13.4, "log10_rate_once_there_per_s": 12.4, "log10_rate_at_1_bar_per_s": -5.7, "its_range_over_the_methods": [-7.5, -4.1], "free_energy_of_reaction_eV": 2.67}}}}, {"cell": 3, "atoms_M_and_X": [36, 71], "chosen_for": "being typical", "outcome": "The path has 2 saddles. M and X stay bonded in the products.", "over_the_free_gas_and_the_bare_film_eV": {"before the top": {"r²SCAN+rVV10": -0.76, "r²SCAN": -0.4, "rev-vdW-DF2": -0.77, "PBE0-D3(BJ)": -0.78}, "top": {"r²SCAN+rVV10": 2.23, "r²SCAN": 2.63, "rev-vdW-DF2": 2.15, "PBE0-D3(BJ)": 1.99}, "products": {"r²SCAN+rVV10": 1.03, "r²SCAN": 1.44, "rev-vdW-DF2": 0.91, "PBE0-D3(BJ)": 0.75}}, "barrier_eV": {"r²SCAN+rVV10": 2.99, "r²SCAN": 3.03, "rev-vdW-DF2": 2.92, "PBE0-D3(BJ)": 2.77}, "r²SCAN+rVV10": {"zero-point_energies_to_add_eV": {"before the top": 0.04, "top": 0.02, "products": 0.18}, "top's_imaginary_wavenumber_with_the_rest_of_the_film_held_per_cm": 100, "each_step's_start,_saddle_and_end_over_the_path's_start,_at_the_search's_settings,_eV": [[0.0, 3.01, 1.72], [1.72, 1.93, 1.79]], "bare_film": {"M's_neighbours_Å": "N 1.43, N 1.49, C 1.57", "X's_neighbours_Å": "B 1.43, B 1.47, Si 1.78", "angles_at_X_from_M_degrees": [107, 120], "distances_Å": {"M–X": 1.43}, "Bader_charges": {"M": 2.12, "X": -2.24}, "gap_at_Γ_eV": {"r²SCAN+rVV10": 2.25, "PBE0-D3(BJ)": 3.82}}, "before the top": {"distances_Å": {"M–X": 1.43, "M–Y": 5.44, "Y–H": 1.52, "X–H": 5.15}, "Bader_charges": {"M": 2.12, "X": -2.24, "Y": -0.38, "H": 0.28}, "Y's_neighbours_Å": "H 1.52", "gap_at_Γ_eV": {"r²SCAN+rVV10": 2.25, "PBE0-D3(BJ)": 3.82}}, "top": {"distances_Å": {"M–X": 1.47, "M–Y": 3.08, "Y–H": 1.54, "X–H": 1.71}, "Bader_charges": {"M": 2.14, "X": -2.19, "Y": -0.31, "H": 0.29}, "gap_at_Γ_eV": {"r²SCAN+rVV10": 2.31, "PBE0-D3(BJ)": 3.87}}, "products": {"distances_Å": {"M–X": 1.64, "M–Y": 2.21, "Y–H": 2.64, "X–H": 1.02}, "Bader_charges": {"M": 2.02, "X": -1.98, "Y": -0.52, "H": 0.44}, "Y's_neighbours_Å": "B 2.21, B 2.33", "other_bonds_changed": {"made": {"B–Br(Y)": 1}}, "gap_at_Γ_eV": {"r²SCAN+rVV10": 2.31, "PBE0-D3(BJ)": 3.88}}, "atoms_about_M_at_the_top_Å": "B(M) 0.00 0.00 0.00; N(X) -1.11 -0.08 0.96; N -0.10 1.00 -1.09; C 1.38 -0.64 0.29; H(H) -1.33 -1.54 0.10; B -0.25 2.06 -0.13; B 1.61 0.74 1.18; B 0.05 0.17 -2.25; B -0.55 -0.76 2.18; C 0.75 2.03 1.14; Si -2.08 1.45 1.16; Si 2.51 -0.25 -1.20; Si 1.17 -2.28 1.25; N 1.43 -0.10 -2.55; B -0.05 1.50 2.54; N -2.59 -0.04 -1.42; N -0.42 -2.17 2.03; Br(Y) -1.01 -2.83 -0.68; N -1.55 2.66 0.08; C 0.30 0.09 3.26; B -2.11 -1.06 -2.31; N -1.43 1.93 2.69; N -3.69 0.90 1.06; N 1.41 -3.80 0.49; H 0.57 -4.36 0.38; N -2.83 -2.33 -2.54; Si -3.74 -2.93 -1.11", "rates": {"25 °C": {"log10_prefactor_per_s": 12.0, "log10_rate_once_there_per_s": -38.6, "log10_rate_at_1_bar_per_s": -38.6, "its_range_over_the_methods": [-40.2, -34.8], "free_energy_of_reaction_eV": 1.68}, "400 °C": {"log10_prefactor_per_s": 11.8, "log10_rate_once_there_per_s": -10.6, "log10_rate_at_1_bar_per_s": -12.3, "its_range_over_the_methods": [-15.3, -10.5], "free_energy_of_reaction_eV": 2.3}, "900 °C": {"log10_prefactor_per_s": 11.8, "log10_rate_once_there_per_s": -1.1, "log10_rate_at_1_bar_per_s": -5.0, "its_range_over_the_methods": [-6.7, -3.9], "free_energy_of_reaction_eV": 3.11}}}}], "run_times": ["r²SCAN+rVV10 relaxation of the film alone, in VASP, 3 runs (124 atoms): 231 to 258 s each on 16 vCPUs (AMD EPYC, Intel Xeon).", "a search for the reaction's paths with the learned potential PET-MAD and D3(BJ), 3 runs (126 atoms): 6,404 to 13,542 s each on 8 vCPUs (AMD EPYC, Intel Xeon).", "r²SCAN+rVV10 search for the saddle and its two sides, in VASP, with the learned potential PET-MAD choosing the steps, 8 runs (126 atoms): 400 to 11,383 s each on 16 vCPUs (AMD EPYC, Intel Xeon).", "r²SCAN+rVV10 relaxation of the products, in VASP, with the learned potential PET-MAD choosing the steps, 8 runs (126 atoms): 161 to 378 s each on 16 vCPUs (AMD EPYC, Intel Xeon).", "single points in r²SCAN+rVV10, then rev-vdW-DF2, then r²SCAN, then PBE0-D3(BJ), in VASP, 15 runs (2 to 126 atoms): 338 to 1,358 s each on 16 vCPUs (AMD EPYC, Intel Xeon).", "r²SCAN+rVV10 vibrations of the reacting atoms, by finite differences, in VASP, 18 runs (124 to 126 atoms): 401 to 1,892 s each on 16 vCPUs (AMD EPYC, Intel Xeon).", "r²SCAN+rVV10 single points with no spin, opposed spins and as a triplet, in VASP, 9 runs (126 atoms): 411 to 851 s each on 16 vCPUs (AMD EPYC, Intel Xeon).", "r²SCAN+rVV10 relaxation of the film once the gas is taken out, in VASP, with the learned potential PET-MAD choosing the steps, 6 runs (124 atoms): 218 to 501 s each on 16 vCPUs (AMD EPYC, Intel Xeon).", "r²SCAN+rVV10 relaxation and vibrations of the free gas, in VASP (2 atoms): 370 s on 16 vCPUs (AMD EPYC)."]}